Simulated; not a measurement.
{"formula": "AuTeI", "space_group": "P2_1/c", "property": "relaxed structure and ground state", "method": {"name": "SCAN", "program": "VASP 6.6.1", "in_general": "The crystal is relaxed with density functional theory in VASP, a plane-wave PAW code, using SCAN, a meta-GGA functional, with spin. DFT starts from a learned potential's guess (PET-MAD or PET-OMat) where that lies near the starting structure, and from the starting structure too where the guess goes far. A few collinear magnetic orders are tried wherever a moment survives, and the relaxation keeps the starting symmetry unless such an order lowers it. All this is at 0 K, for perfectly ordered crystals, without zero-point energy, spin–orbit coupling, a Hubbard U or long-range dispersion forces. VASP gives the energies, forces and stresses, and our own optimiser moves the atoms and the cell, with the stress corrected for the finite cutoff.", "caveats": ["Spin–orbit coupling, which is left out, may narrow this gap. In our tests on 207 iodides, pooled over methods from PBE and r²SCAN to hybrids and G₀W₀, it took 0.2 eV off the gap in the median, and up to 0.5."]}, "structure": {"cell": {"a": 7.555, "b": 7.752, "c": 7.252, "beta": 105.44}, "sites": [["Au", "4e", 0.038, 0.1357, 0.2684], ["Te", "4e", 0.1587, 0.6391, 0.9829], ["I", "4e", 0.3176, 0.0785, 0.1133]], "relaxed_in": "SCAN", "starting_structure": "a measured one from the Crystallography Open Database", "before_relaxation": {"space_group": "P2_1/c", "cell": {"a": 7.313, "b": 7.624, "c": 7.255, "beta": 106.26}, "sites": [["Au", "4e", 0.0346, 0.1395, 0.263], ["Te", "4e", 0.172, 0.6301, 0.991], ["I", "4e", 0.3242, 0.0857, 0.1108]]}}, "values": {"volume_Å3_per_atom": 34.12, "density_g_per_cm3": 7.32, "formation_energy_eV_per_atom": -0.216, "band_gap_eV": 1.17, "least_direct_gap_eV": 1.21, "magnetic_order": "none"}, "measured": ["Measured at an unlisted temperature: a = 7.313 Å, b = 7.624 Å, c = 7.255 Å and β = 106.26° (Fenner and Mootz, Journal of Solid State Chemistry, 1978; COD 1510182). The relaxed volume is 5.4% larger. In the measured cell, the relaxed fractional coordinates put every atom within 0.12 Å of its measured place."], "notes_on_the_results": {"notes": ["Relaxed AuTeI: space group P2_1/c, 12 atoms in the primitive cell, 34.12 Å³ per atom, 7.32 g/cm³", "Neighbours: Au has 3 Te (1 at 2.62, 1 at 2.65 and 1 at 2.67 Å) and 2 I at 2.68 and 3.58 Å [AuTe₃I square, angles 77 to 100°; 1 more I at 3.70 Å]. Te has 3 Au (1 at 2.62, 1 at 2.65 and 1 at 2.67 Å). I has 2 Au at 2.68 and 3.58 Å (79° apart). The shortest Au–Au distance is 3.92 Å.", "The strongest bonds, judged by their lengths, form layers, and the shortest contact between those is I–I at 3.77 Å.", "DFT ends in this structure both from the starting structure and from a learned potential's guess.", "Formation energy: −0.216 eV per atom, from fcc Au (space group Fm-3m), trigonal Te (space group P3_121) and solid I₂ (space group Cmce).", "Magnetism: no moments survive from a start with parallel spins.", "Band gap (SCAN): 1.17 eV, indirect, from a point near k = (0.11, 0.33, −0.24) to a point near k = (0, 0.4, 0). At their nearest, the two edges' k-points lie 0.22 Å⁻¹ apart. The least direct gap is 1.21 eV, at a point near k = (0.02, 0.41, 0.08). Spin–orbit coupling, which is left out, may narrow this gap. In our tests on 207 iodides, pooled over methods from PBE and r²SCAN to hybrids and G₀W₀, it took 0.2 eV off the gap in the median, and up to 0.5. Here k is in the reciprocal axes of the conventional cell."]}, "run_times": {"this_calculation": ["VASP, SCAN single point, 2 runs (12 atoms, 16 k-points, spin-polarised, light settings): 5.8 to 6.1 min each on 4 vCPUs (AMD EPYC).", "The learned potential PET-OMat, finite-difference Hessian to precondition DFT's relaxation, 3 runs (12 atoms): 8 to 11 s each on 4 vCPUs (AMD EPYC), summing to 30 s.", "VASP, SCAN relaxation, 3 runs (12 atoms): from 4.4 min (8 k-points, 5 steps) to 7.9 min (16 k-points, 8 steps) on 16 vCPUs (AMD EPYC), summing to 19 min.", "VASP, SCAN single point with band energies (12 atoms, 24 k-points, bands at 190 k-points): 12 min on 16 vCPUs (AMD EPYC).", "Together these used 9.1 vCPU-hours."]}}